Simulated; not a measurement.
{"formula": "Pb4La2O7", "space_group": "P-1", "property": "orbital make-up of the electronic states", "method": {"name": "r²SCAN+rVV10, with Löwdin's projections of the states", "program": "our DFT code", "known_error": "In our tests on 61 crystals, our DFT code and VASP agreed within 0.05 eV on a centre and 1 point on a share nine times in ten, but another choice of orbitals often changes a share by 10 to 60% of itself, and typically moves a centre by 0.1 eV, or by 0.3 for an early metal's d and 0.7 for a metal's p."}, "notes": ["Our DFT code projects the states on free atoms' orbitals, made orthogonal by Löwdin's method, and our own script averages over energy, so counts and shares are approximate.", "A shell's centre is the mean energy of the middle 80% of its filled states, over all its element's atoms, and its marks are the means around their 10% and 90% points. Its count includes its share of the bonds, so a formally empty shell has one too.", "What a shell has below the lowest energy that is counted, as in the 2s bands of N, O and F, is left out, so its count can be short.", "Energies are from the valence-band top, and states are counted down to −12 eV, or −17 for Pb 6s. A shell may have gaps between its marks, so its centre is a mean and needn't be a level. Weight in a distant band can pull a mark far out, and the centre too.", "The shares of the highest filled and the lowest empty state are means over any states that are degenerate with them. Those within 0.3 eV can differ, since a flatter band nearby can outweigh that state.", "The rest of the states lies in shells that aren't named, such as most elements' outer s, or in no orbital, as between the atoms. Most metals' empty p shells aren't projected on, so their neighbours' counts and shares take in part of that weight.", "The d shell of La is wide enough to take in part of the neighbours' states, so its weight in the filled states can be too high.", "The f shell of La is empty in the free atom, so its count is mixed in from other states, and its weight in the filled states depends much on the projection.", "These states are calculated without spin–orbit coupling, which would split Pb 6p.", "The remaining notes are on the crystal's structure and ground state.", "The gap in r²SCAN+rVV10 is typically 20 to 30% too narrow, by our tests."], "values": {"filled_shells": {"Pb 6s": {"electrons_per_atom": 1.6, "centre_eV": -5.83, "lower_mark_eV": -7.7, "upper_mark_eV": -0.7}, "Pb 6p": {"electrons_per_atom": 1.2, "centre_eV": -2.36, "lower_mark_eV": -4.5, "upper_mark_eV": -0.6}, "La 5d": {"electrons_per_atom": 1.1, "centre_eV": -2.3, "lower_mark_eV": -3.9, "upper_mark_eV": -1.1}, "La 4f": {"electrons_per_atom": 0.2, "centre_eV": -1.35, "lower_mark_eV": -2.8, "upper_mark_eV": -0.5}, "O 2p": {"electrons_per_atom": 4.8, "centre_eV": -1.86, "lower_mark_eV": -4.2, "upper_mark_eV": -0.6}}, "shares_within_0.3_eV_of_the_valence_band_top_percent": {"O 2p": 63, "Pb 6s": 20, "Pb 6p": 12, "La 5d": 1, "La 4f": 1, "the rest": 2}, "shares_within_0.3_eV_of_the_conduction_band_bottom_percent": {"Pb 6p": 68, "O 2p": 15, "La 5d": 3, "Pb 6s": 2, "La 4f": 1, "the rest": 11}, "shares_of_the_highest_filled_state_percent": {"O 2p": 60, "Pb 6s": 23, "Pb 6p": 14, "La 5d": 2, "La 4f": 1, "the rest": 2}, "shares_of_the_lowest_empty_state_percent": {"Pb 6p": 71, "O 2p": 14, "La 5d": 2, "La 4f": 1, "Pb 6s": 1, "the rest": 11}}, "structure": {"cell": {"a": 7.681, "b": 7.69, "c": 10.159, "alpha": 72.51, "beta": 84.32, "gamma": 62.06}, "sites": [["Pb", "2i", 0.1349, 0.0562, 0.1614], ["Pb", "2i", 0.1709, 0.5573, 0.1882], ["Pb", "2i", 0.3155, 0.3972, 0.846], ["Pb", "2i", 0.351, 0.9262, 0.8129], ["La", "2i", 0.0016, 0.2623, 0.4675], ["La", "2i", 0.4898, 0.7623, 0.4658], ["O", "2i", 0.0372, 0.3507, 0.2051], ["O", "2i", 0.1334, 0.9408, 0.3862], ["O", "2i", 0.1436, 0.2431, 0.8048], ["O", "2i", 0.1873, 0.463, 0.4138], ["O", "2i", 0.3336, 0.0221, 0.5878], ["O", "2i", 0.3522, 0.5415, 0.6286], ["O", "2i", 0.454, 0.9278, 0.2037]], "relaxed_in": "r²SCAN+rVV10", "starting_structure": "a measured one from the Crystallography Open Database"}, "ground_state": {"method": "r²SCAN+rVV10", "program": "our DFT code", "energy_above_hull_meV_per_atom": 0, "magnetic_order": "none"}, "run_times": {"this_property": ["Our DFT code, r²SCAN+rVV10 single point with density of states (26 atoms, 48 k-points, 432-point k-mesh for the density of states): 2.2 min on 16 vCPUs (AMD EPYC)."]}}